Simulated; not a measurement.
{"formula": "C20H14ClNO2", "space_group": "P-1", "property": "orbital make-up of the electronic states", "method": {"name": "r²SCAN+rVV10, with Löwdin's projections of the states", "program": "our DFT code", "known_error": "In our tests on 61 crystals, our DFT code and VASP agreed within 0.05 eV on a centre and 1 point on a share nine times in ten, but another choice of orbitals often changes a share by 10 to 60% of itself, and typically moves a centre by 0.1 eV, or by 0.3 for an early metal's d and 0.7 for a metal's p."}, "notes": ["Our DFT code projects the states on free atoms' orbitals, made orthogonal by Löwdin's method, and our own script averages over energy, so counts and shares are approximate.", "A shell's centre is the mean energy of the middle 80% of its filled states, over all its element's atoms, and its marks are the means around their 10% and 90% points. Its count includes its share of the bonds, so a formally empty shell has one too.", "Energies are from the valence-band top, and states are counted down to −12 eV. A shell may have gaps between its marks, so its centre is a mean and needn't be a level. Weight in a distant band can pull a mark far out, and the centre too.", "The shares of the highest filled and the lowest empty state are means over any states that are degenerate with them. Those within 0.3 eV can differ, since a flatter band nearby can outweigh that state.", "The rest of the states lies in shells that aren't named, such as most elements' outer s, or in no orbital, as between the atoms.", "The remaining notes are on the crystal's structure and ground state.", "In a crystal of molecules, the gap in r²SCAN+rVV10 was typically 35 to 45% narrower than by G₀W₀ in our tests."], "caution": "Some of these results are doubtful; see the notes after them.", "values": {"filled_shells": {"C 2p": {"electrons_per_atom": 2.7, "centre_eV": -5.1, "lower_mark_eV": -9.7, "upper_mark_eV": -1.3}, "H 1s": {"electrons_per_atom": 0.7, "centre_eV": -6.16, "lower_mark_eV": -10.1, "upper_mark_eV": -3.4}, "O 2p": {"electrons_per_atom": 4.6, "centre_eV": -4.41, "lower_mark_eV": -8.4, "upper_mark_eV": -1.0}, "N 2p": {"electrons_per_atom": 3.5, "centre_eV": -4.28, "lower_mark_eV": -9.1, "upper_mark_eV": -1.0}, "Cl 3p": {"electrons_per_atom": 5.1, "centre_eV": -3.55, "lower_mark_eV": -6.9, "upper_mark_eV": -1.9}}, "shares_within_0.3_eV_of_the_valence_band_top_percent": {"C 2p": 71, "N 2p": 11, "O 2p": 11, "Cl 3p": 6, "the rest": 1}, "shares_within_0.3_eV_of_the_conduction_band_bottom_percent": {"C 2p": 77, "O 2p": 11, "N 2p": 6, "Cl 3p": 1, "the rest": 4}, "shares_of_the_highest_filled_state_percent": {"C 2p": 73, "N 2p": 12, "O 2p": 10, "Cl 3p": 4, "the rest": 1}, "shares_of_the_lowest_empty_state_percent": {"C 2p": 78, "N 2p": 13, "O 2p": 3, "Cl 3p": 2, "the rest": 3}}, "structure": {"cell": {"a": 7.216, "b": 10.661, "c": 10.425, "alpha": 74.58, "beta": 92.82, "gamma": 83.12}, "sites": [["C", "2i", 0.0252, 0.1196, 0.3376], ["C", "2i", 0.1133, -0.0077, 0.3524], ["C", "2i", 0.132, 0.221, 0.3283], ["C", "2i", 0.1618, 0.331, 0.9764], ["C", "2i", 0.1848, 0.4146, 0.8539], ["C", "2i", 0.1815, 0.1955, 0.9922], ["C", "2i", 0.223, 0.6341, 0.35], ["C", "2i", 0.2222, 0.3656, 0.7439], ["C", "2i", 0.236, 0.7099, 0.2212], ["C", "2i", 0.2201, 0.144, 0.8862], ["C", "2i", 0.2415, 0.4548, 0.6169], ["C", "2i", 0.2374, 0.2282, 0.7609], ["C", "2i", 0.2826, 0.4984, 0.3869], ["C", "2i", 0.3077, 0.9665, 0.3571], ["C", "2i", 0.3079, 0.6504, 0.1273], ["C", "2i", 0.3276, 0.1954, 0.3343], ["C", "2i", 0.3587, 0.4414, 0.291], ["C", "2i", 0.3714, 0.5169, 0.1617], ["C", "2i", 0.4147, 0.0675, 0.3479], ["C", "2i", 0.4461, 0.2998, 0.3274], ["H", "2i", 0.0277, 0.9139, 0.3611], ["H", "2i", 0.0644, 0.3202, 0.3174], ["H", "2i", 0.1258, 0.8604, 0.6649], ["H", "2i", 0.1294, 0.3697, 0.06], ["H", "2i", 0.162, 0.6808, 0.4216], ["H", "2i", 0.1749, 0.5199, 0.8403], ["H", "2i", 0.1656, 0.1298, 0.0889], ["H", "2i", 0.1868, 0.8142, 0.1921], ["H", "2i", 0.236, 0.5585, 0.6139], ["H", "2i", 0.235, 0.039, 0.8977], ["H", "2i", 0.2732, 0.2547, 0.5779], ["H", "2i", 0.3769, 0.8678, 0.3688], ["H", "2i", 0.4304, 0.4709, 0.0893], ["H", "2i", 0.4342, 0.9518, 0.6483], ["O", "2i", 0.2651, 0.1777, 0.6576], ["O", "2i", 0.3828, 0.7241, 0.6546], ["N", "2i", 0.2693, 0.4131, 0.5125], ["Cl", "2i", 0.317, 0.7432, 0.9643]], "relaxed_in": "r²SCAN+rVV10", "starting_structure": "a measured one from the Crystallography Open Database"}, "ground_state": {"method": "r²SCAN+rVV10", "program": "our DFT code", "energy_above_hull_meV_per_atom": 250, "magnetic_order": "none"}, "notes_on_the_results": {"notes": ["What a shell has below the lowest energy that is counted, as in the 2s bands of N, O and F, is left out, so its count can be short. That limit may run through a band here, so the marks and centres of H 1s may depend on it.", "The remaining notes are on the crystal's structure and ground state.", "Its volume ends 7% smaller than in the measured structure from which it began. The calculation leaves out thermal and zero-point expansion."]}, "run_times": {"this_property": ["Our DFT code, r²SCAN+rVV10 single point with density of states (76 atoms, 36 k-points, 288-point k-mesh for the density of states): 5.9 min on 16 vCPUs (Intel Xeon)."]}}